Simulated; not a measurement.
{"formula": "Ba3Al2Sn3", "space_group": "Cmcm", "property": "band gap", "method": {"name": "HSE06, without phonons or spin–orbit coupling, but for the values that name the coupling", "program": "dft", "known_error": "In our tests HSE06 closed several narrow gaps, of up to 0.3 eV, and an optical one of 0.75 eV. A zero can also be false where the real crystal has a lower symmetry."}, "structure": {"cell": {"a": 4.905, "b": 13.201, "c": 16.386}, "sites": [["Ba", "4c", 0, 0.1495, 0.25], ["Ba", "8f", 0, 0.431, 0.1037], ["Al", "8f", 0, 0.264, 0.6], ["Sn", "4c", 0, 0.8486, 0.25], ["Sn", "8f", 0, 0.1505, 0.0452]], "relaxed_in": "r²SCAN", "starting_structure": "a calculated one from the Alexandria database"}, "values": {"band_gap_eV": 0.0, "band_gap_with_spin_orbit_eV": 0.0}, "ground_state": {"method": "r²SCAN", "program": "dft", "energy_above_hull_meV_per_atom": 35, "band_gap_eV": 0.0, "band_gap_with_spin_orbit_eV": 0.0, "magnetic_order": "none"}, "notes_on_the_results": {"notes": ["The valence and conduction bands overlap, by at least 0.45 eV.", "When HSE06 is made self-consistent with spin–orbit coupling, any gap is still under 0.05 eV."]}, "run_times": {"this_property": ["HSE06 single point with band energies (16 atoms, 48 k-points, bands at 9 k-points): 38 s on 32 vCPUs (AMD EPYC).", "HSE06+SOC single point with band energies (16 atoms, 48 k-points, bands at 3 k-points): 7.3 min on 16 vCPUs (AMD EPYC).", "Together these used 2.3 vCPU-hours."]}}